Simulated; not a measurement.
{"reaction": "[Ni(H₂O)₆]²⁺ + SO₄²⁻ ⇌ [Ni(SO₄)(H₂O)₅] + H₂O", "what": "Binding of SO₄²⁻, to give Ni(II) with 1 × sulfate, at a net charge of 0", "ligand": {"name": "sulfate", "as_a_neutral_molecule": "H₂SO₄", "SMILES_without_its_movable_protons,_and_with_its_donors_numbered": "[O-:1]S([O-:2])(=[O:3])=[O:4]"}, "about": "An equilibrium in water at 25 °C and infinite dilution, of the sort that decides what wet etches, cleans and polishes dissolve and keep in solution. A complex here has one central atom, and is given in its lowest form found, with whatever number of bound waters that has. Ions and ligands are crossed to fill series, so many of these species would really precipitate, polymerise or react further, or form too slowly to be seen, and none of that is considered.", "series": ["Binding of SO₄²⁻, to give M(II) with 1 × sulfate, at a net charge of 0", "Binding of L, with a charge of −2, to give Ni(II) with 1 × L, at a net charge of 0", "Binding of SO₄²⁻, to give Ni(II) with n × sulfate, at a net charge of +2 − 2n"], "method": {"solvent": "There are two models of the water, both inside a continuum. The fuller one gives each solute 12 explicit outer waters, beyond any that are bound to its centre. The other has no outer waters. The continuum has no hydrogen bonds, and hydrates small or highly charged ions too weakly, so without outer waters a reaction that neutralises charge is often too favourable by many powers of ten.", "structures": "The learned potential OrbMol-v2, with a cheap continuum and corrections from DFT, searched the number of bound waters, the donors, the protons' places, the shape and the conformation. The lowest forms were then relaxed in B3LYP-D4 by PySCF, in C-PCM water with SMD's radii, with def2-SVP on H to F, def2-TZVP on heavier atoms (less the main groups' f functions), and diffuse functions on N, chalcogens and halogens. They were ranked by their free energy in ωB97M-V, the main method, less 8 kJ/mol for each bound water, which is our estimate of its gain from outer waters. The lowest was given outer waters, as were any close second and any likely form with one or two more bound waters, which may last only among outer ones. The lowest of those was then taken, by that method and the potential's vibrations, or by DFT's own where those were in doubt. It's used in every method. The model with no outer waters uses the form from which that cluster was begun, which needn't be its own lowest. Except under its clusters, a species is described below as it is with no outer waters.", "outer_waters": "The learned potential searched about 250 arrangements of the outer waters on that form, and B3LYP-D4 relaxed the whole of the likeliest cluster in which the solute keeps its protons and ligands. Its vibrations are from one-sided differences of DFT's forces, less the potential's estimate of their anharmonic error. A solute X has the chemical potential of X(H₂O)₁₂, less that of (H₂O)₁₂ at a twelfth of the liquid's concentration. One minimum so stands for the liquid's many arrangements. Bound waters may come off as it relaxes, which leaves more than 12 outer ones, and those further ones are subtracted at water's own chemical potential. The solute's conformation isn't searched again among the waters, so it may keep an inner hydrogen bond that they would really open. A free ligand, or an ion with only water's ligands, usually has the mean of two or three independent searches. Any CCSD(T) value with outer waters is ωB97M-V's, plus what CCSD(T) changes in the reaction without them, in which each proton is for this counted as H₃O⁺ less H₂O. There is none if a species has another form among the waters.", "free_energies": "All methods share the terms for nuclear motion: a rigid rotor with B3LYP-D4's unscaled harmonic vibrations, from differences of its forces, with Grimme's free-rotor entropy for modes under about 100 cm⁻¹. Small imaginary wavenumbers, which waters' nearly free turns often give, count as real. The terms include the spin's multiplicity and the symmetry number, which for a complex and its clusters is that of its donors on the nearest ideal polyhedron, halved if it's chiral and its ligand isn't. A linear complex has the whole molecule's, if that is larger. Other forms, conformers and orbital degeneracy aren't counted. Solutes are at 1 mol/L, and water is the pure liquid.", "energies": "Final energies are single points by PySCF, in the def2-TZVPD basis with density fitting, in SMD's continuum of water at 25 °C, with SMD18's radii for Br and I and at least 2 Å for each metal. Elements past Kr have def2's scalar-relativistic core potentials, and there is no other relativity, no spin–orbit coupling and no counterpoise correction. The second continuum is C-PCM, with 1.2 times the van der Waals radii (1.32 Å for H, and at least 2.4 Å for metals) and no surface tensions. The values in a vacuum are on the same structures. There most ions with two or more negative charges don't bind their last electrons, which only the basis holds in. Open shells are unrestricted. Several fillings of the centre's open shell were tried where its levels lie close.", "water": "With outer waters, a water molecule's chemical potential is the step from (H₂O)₁₂ to (H₂O)₁₃, by the means of about 16 searches of each. Without them, it's that of one molecule in the continuum, at 55.34 mol/L.", "properties": "Charges, spins and Wiberg's bond orders are of ωB97M-V's orbitals in SMD, in intrinsic atomic orbitals that are built on the free atoms' Hartree–Fock orbitals. The frontier levels are that calculation's too, where the lowest empty one is often a diffuse state, and the dipole is about the centre of mass.", "tests": "Of 464 species that were searched again with twice the starts, 13 came out over 14 kJ/mol lower with outer waters, which is 2.5 powers of ten in a constant, and 13 as much higher. The largest fall was 25 kJ/mol. Of 925 searches of outer waters on ions that had several, 1 ended over 25 kJ/mol above their middle one, or the lower of two. Such a stray is left out, but wouldn't be noticed in a complex with a ligand, which nearly always has only one. In 189 reactions with no outer waters, ωB97M-V/def2-QZVPPD was 2.9 kJ/mol from the main method on average (4.2% of their free energies' mean size). In 189 reactions with no outer waters, ωB97M-V by Psi4 was 0.9 kJ/mol from the main method on average (1.3% of their free energies' mean size).", "runs": "The runs below include those on rival forms, whose warnings needn't apply to the forms that are used."}, "results": [{"model": "with 12 outer waters", "equation": "[Ni(H₂O)₆]²⁺ + SO₄²⁻ ⇌ [Ni(SO₄)(H₂O)₅] + H₂O", "known_error": "Against 553 binding constants that were measured, or follow from measured constants, ωB97M-V's values with 12 outer waters were 2.5 powers of ten off on average (50% of their mean size), with a mean error of +1.8. The other methods' average misses were: PBE0-D3(BJ) 3.3, r²SCAN-D4 2.9, CCSD(T) 2.5 (on 131). Between like-charged cases that differ only in the ion or the ligand, the 2741 changes were off by 67% of their measured mean size, and 92% of the 1754 of a power of ten or more had the right sign. Within one oxidation state, the 2708 changes were off by 67% of their measured mean size, and 92% of the 1736 of a power of ten or more had the right sign. The check of ωB97M-V, whose marks were 2 powers of ten, 50% and 85%, was missed. For the 270 with a ligand that we class, like this one, as binding by one donor, the mean error was +0.3, with a standard deviation of 1.9. For the 77 with this case's charges, the mean error was +2.1, with a standard deviation of 2.1. For the 43 with this ion, the mean error was +3.4, with a standard deviation of 2.5. For the 24 with this ligand, the mean error was +0.9, with a standard deviation of 1.7.", "scatter": "Independent searches of one solute's outer waters scatter by about 6 kJ/mol, which here is a standard deviation of about 1.3 in the value.", "log₁₀ K of binding": {"ωB97M-V": 4.5, "PBE0-D3(BJ)": 5.2, "r²SCAN-D4": 5.0}, "agreement": "The 3 methods agree in sign, and span 0.7, or 16% of ωB97M-V's value. They share the structures and the model of the water, whose errors aren't in that spread."}, {"model": "with no outer waters", "equation": "[Ni(H₂O)₆]²⁺ + SO₄²⁻ ⇌ [Ni(SO₄)(H₂O)₅] + H₂O", "known_error": "Against 553 binding constants that were measured, or follow from measured constants, ωB97M-V's values with no outer waters were 9.3 powers of ten off on average (185% of their mean size), with a mean error of +9.3. The other methods' average misses were: PBE0-D3(BJ) 10.0, r²SCAN-D4 10.1, LC-ωPBE-D3(BJ) 10.4, CCSD(T) 9.1 (on 188). Between like-charged cases that differ only in the ion or the ligand, the 2741 changes were off by 121% of their measured mean size, and 93% of the 1754 of a power of ten or more had the right sign. Within one oxidation state, the 2708 changes were off by 120% of their measured mean size, and 93% of the 1736 of a power of ten or more had the right sign. The check of ωB97M-V, whose marks were 2 powers of ten, 50% and 85%, was missed. For the 270 with a ligand that we class, like this one, as binding by one donor, the mean error was +6.9, with a standard deviation of 5.1. For the 77 with this case's charges, the mean error was +10.2, with a standard deviation of 3.4. For the 43 with this ion, the mean error was +9.3, with a standard deviation of 5.4. For the 24 with this ligand, the mean error was +8.6, with a standard deviation of 3.5.", "log₁₀ K of binding": {"ωB97M-V": 10.8, "PBE0-D3(BJ)": 11.7, "r²SCAN-D4": 12.4, "LC-ωPBE-D3(BJ)": 11.0}, "agreement": "The 4 methods agree in sign, and span 1.6, or 15% of ωB97M-V's value. They share the structures and the model of the water, whose errors aren't in that spread.", "in_another_continuum": {"ωB97M-V in C-PCM": 17.3}}], "free_energy's_parts_kJ_per_mol": {"ωB97M-V energy in a vacuum": -1609.7, "ωB97M-V SMD solvation": 1530.5, "B3LYP-D4 nuclear motion, with spin and symmetry": 17.5, "total with no outer waters": -61.7, "ωB97M-V change to the model with outer waters": 36.0, "total with 12 outer waters": -25.6}, "species": [{"species": "[Ni(H₂O)₆]²⁺", "spin": "triplet", "spins_tried": ["triplet"], "ωB97M-V_⟨S²⟩": 2.003, "coordination_number": 6, "shape": "octahedral", "bonds_to_the_centre": [{"donor": "H₂O", "B3LYP-D4_lengths_Å": [2.083, 2.084, 2.085, 2.086, 2.086, 2.088], "ωB97M-V_bond_orders": [0.17, 0.17, 0.17, 0.17, 0.17, 0.16]}], "ωB97M-V_charges_e": {"Ni": 1.42, "H₂O, on average": 0.1}, "ωB97M-V_spin_on_the_centre": 1.78, "most_positive_proton": {"on": "O", "ωB97M-V_charge_e": 0.436, "B3LYP-D4_bond_length_Å": 0.972}, "ωB97M-V_levels_eV": {"highest filled": -11.33, "lowest empty": 0.349}, "ωB97M-V_dipole_D": 3.65, "ωB97M-V_SMD_solvation_energy_kJ_per_mol": -916.6, "B3LYP-D4_zero_point_energy_kJ_per_mol": 390.5, "B3LYP-D4_symmetric_stretch_of_the_bonds_to_the_centre_cm⁻¹": 361, "symmetry_number": 24, "searched": {"relaxations by the learned potential": 264, "constitutions ranked by DFT": 7, "forms that DFT began to relax": 5}, "its_clusters_with_outer_waters": [{"hydrogen_bonds_given_to_the_outer_waters": 12, "hydrogen_bonds_taken_from_them": 6, "ωB97M-V_charge_on_them_e": 0.51, "B3LYP-D4_bonds_to_the_centre_Å": {"H₂O": [2.1, 2.103, 2.104, 2.112, 2.113, 2.114]}, "ωB97M-V_chemical_potential_less_that_with_no_outer_waters_kJ_per_mol": -19.2}, {"hydrogen_bonds_given_to_the_outer_waters": 12, "hydrogen_bonds_taken_from_them": 5, "ωB97M-V_charge_on_them_e": 0.55, "B3LYP-D4_bonds_to_the_centre_Å": {"H₂O": [2.098, 2.099, 2.101, 2.102, 2.119, 2.124]}, "ωB97M-V_chemical_potential_less_that_with_no_outer_waters_kJ_per_mol": -19.9}, {"hydrogen_bonds_given_to_the_outer_waters": 12, "hydrogen_bonds_taken_from_them": 5, "ωB97M-V_charge_on_them_e": 0.56, "B3LYP-D4_bonds_to_the_centre_Å": {"H₂O": [2.079, 2.094, 2.108, 2.108, 2.121, 2.14]}, "ωB97M-V_chemical_potential_less_that_with_no_outer_waters_kJ_per_mol": -19.3}]}, {"species": "SO₄²⁻", "spin": "singlet", "ωB97M-V_most_negative_donor's_charge_e": -1.14, "ωB97M-V_levels_eV": {"highest filled": -9.054, "lowest empty": 1.174}, "ωB97M-V_dipole_D": 0.01, "ωB97M-V_SMD_solvation_energy_kJ_per_mol": -984.4, "B3LYP-D4_zero_point_energy_kJ_per_mol": 39.5, "symmetry_number": 12, "searched": {"relaxations by the learned potential": 176, "constitutions ranked by DFT": 1, "forms that DFT began to relax": 1}, "its_clusters_with_outer_waters": [{"hydrogen_bonds_given_to_the_outer_waters": 0, "hydrogen_bonds_taken_from_them": 10, "ωB97M-V_charge_on_them_e": -0.57, "ωB97M-V_chemical_potential_less_that_with_no_outer_waters_kJ_per_mol": -30.4}, {"hydrogen_bonds_given_to_the_outer_waters": 0, "hydrogen_bonds_taken_from_them": 9, "ωB97M-V_charge_on_them_e": -0.55, "ωB97M-V_chemical_potential_less_that_with_no_outer_waters_kJ_per_mol": -24.2}, {"hydrogen_bonds_given_to_the_outer_waters": 0, "hydrogen_bonds_taken_from_them": 10, "ωB97M-V_charge_on_them_e": -0.57, "ωB97M-V_chemical_potential_less_that_with_no_outer_waters_kJ_per_mol": -30.1}]}, {"species": "[Ni(SO₄)(H₂O)₅]", "spin": "triplet", "spins_tried": ["triplet"], "ωB97M-V_⟨S²⟩": 2.003, "coordination_number": 6, "shape": "octahedral", "opposite_each_other": ["H₂O and H₂O", "H₂O and H₂O", "H₂O and sulfuryl O of SO₄"], "bonds_to_the_centre": [{"donor": "sulfuryl O of SO₄", "B3LYP-D4_lengths_Å": [2.056], "ωB97M-V_bond_orders": [0.2]}, {"donor": "H₂O", "B3LYP-D4_lengths_Å": [2.087, 2.093, 2.098, 2.099, 2.105], "ωB97M-V_bond_orders": [0.17, 0.17, 0.15, 0.15, 0.15]}], "ωB97M-V_charges_e": {"Ni": 1.4, "SO₄": -1.69, "H₂O, on average": 0.06}, "ωB97M-V_spin_on_the_centre": 1.78, "most_positive_proton": {"on": "O", "ωB97M-V_charge_e": 0.434, "B3LYP-D4_bond_length_Å": 0.971}, "ωB97M-V_levels_eV": {"highest filled": -9.886, "lowest empty": 0.527}, "ωB97M-V_dipole_D": 27.33, "ωB97M-V_SMD_solvation_energy_kJ_per_mol": -339.6, "B3LYP-D4_zero_point_energy_kJ_per_mol": 373.0, "symmetry_number": 4, "searched": {"relaxations by the learned potential": 660, "constitutions ranked by DFT": 50, "forms that DFT began to relax": 9}, "other_forms": [{"form": "[Ni(SO₄)(H₂O)₄]", "spin": "triplet", "shape": "octahedral", "donors": {"sulfuryl O of SO₄": 2, "H₂O": 4}, "free_energy_above_it_with_no_outer_waters_kJ_per_mol": {"ωB97M-V": 12.0, "PBE0-D3(BJ)": 16.3, "r²SCAN-D4": 15.6, "LC-ωPBE-D3(BJ)": 12.4}}], "B3LYP-D4_harmonic_wavenumbers_cm⁻¹": "50i 46 87 94 99 116 122 136 140 146 152 169 182 213 221 257 269 309 338 344 351 390 401 447 450 456 464 473 576 579 588 598 602 605 618 625 919 938 953 991 1045 1137 1578 1580 1584 1600 1608 3196 3212 3748 3749 3751 3796 3798 3822 3824 3825", "B3LYP-D4_atoms_Å": "Ni 0.000 0.000 0.000; O 1.592 -1.104 0.690; S 1.929 -1.252 2.159; O 0.743 -1.842 2.842; O 2.191 0.109 2.706; O 3.104 -2.116 2.292; O 1.245 0.858 -1.464; O 0.496 1.575 1.275; O -1.635 1.045 -0.797; O -0.443 -1.582 -1.306; O -1.273 -0.818 1.446; H 0.874 0.843 -2.362; H 1.445 1.792 -1.287; H 1.148 1.184 1.922; H -0.255 1.883 1.808; H -1.406 1.926 -1.136; H -2.341 1.198 -0.147; H -0.642 -1.313 -2.218; H 0.305 -2.197 -1.377; H -1.850 -1.502 1.071; H -0.655 -1.293 2.068", "its_clusters_with_outer_waters": [{"hydrogen_bonds_given_to_the_outer_waters": 7, "hydrogen_bonds_taken_from_them": 8, "ωB97M-V_charge_on_them_e": 0.1, "B3LYP-D4_bonds_to_the_centre_Å": {"sulfuryl O of SO₄": [2.078], "H₂O": [2.092, 2.093, 2.102, 2.104, 2.111]}, "ωB97M-V_chemical_potential_less_that_with_no_outer_waters_kJ_per_mol": -20.7}], "the_first_cluster's_B3LYP-D4_atoms_Å": "Ni 0.000 0.000 0.000; O 1.502 -1.182 0.814; S 1.580 -1.623 2.259; O 0.428 -2.521 2.528; O 1.501 -0.415 3.116; O 2.861 -2.325 2.439; O 1.577 1.202 -0.666; O -0.218 1.201 1.714; O -1.331 1.284 -1.000; O -0.045 -1.170 -1.756; O -1.433 -1.238 0.891; H 1.331 1.868 -1.326; H 2.311 0.654 -1.075; H 0.296 0.764 2.430; H -1.183 1.171 1.965; H -1.225 2.189 -0.626; H -2.273 1.010 -0.849; H 0.046 -0.582 -2.544; H 0.665 -1.852 -1.788; H -1.933 -1.739 0.209; H -0.960 -1.883 1.459; O -0.660 3.571 0.400; H -0.223 2.929 1.001; H 0.028 4.187 0.109; O -0.192 0.901 -3.509; H -0.722 1.217 -2.743; H -0.823 0.814 -4.239; O 4.724 -1.528 0.515; H 4.084 -1.839 1.196; H 5.212 -2.321 0.249; O -2.326 -4.750 -0.569; H -2.260 -5.442 -1.244; H -1.426 -4.708 -0.152; O -2.891 1.277 2.102; H -3.053 2.242 1.979; H -3.239 0.862 1.287; O 3.557 -0.278 -1.631; H 3.164 -0.982 -2.170; H 3.961 -0.752 -0.859; O 1.816 -3.050 -1.124; H 2.704 -3.238 -1.462; H 1.932 -2.409 -0.383; O -2.655 -2.176 -1.394; H -1.772 -1.919 -1.737; H -2.590 -3.143 -1.190; O 0.155 -4.580 0.567; H 0.205 -3.932 1.303; H 0.758 -4.204 -0.109; O 2.997 1.711 1.805; H 2.576 1.013 2.344; H 2.526 1.651 0.952; O -3.756 0.222 -0.473; H -3.555 -0.683 -0.804; H -4.556 0.508 -0.938; O -3.053 4.025 1.698; H -3.730 4.300 1.061; H -2.210 4.016 1.188"}], "run_times": ["a search by a learned potential (OrbMol-v2, with a cheap continuum), with single points by B3LYP-D4 in C-PCM water in PySCF, 3 runs (3 to 19 atoms): 18 to 114 s each on 8 vCPUs (AMD EPYC, Intel Xeon).", "relaxation of the likeliest forms by B3LYP-D4 in C-PCM water, in PySCF (19 atoms): 481 s on 8 vCPUs (AMD EPYC).", "a search by a learned potential (OrbMol-v2, with a cheap continuum), with single points and forces by B3LYP-D4 in C-PCM water in PySCF (19 atoms): 189 s on 8 vCPUs (AMD EPYC).", "relaxation of the likeliest forms by B3LYP-D4 in C-PCM water, in PySCF, 2 runs (3 to 5 atoms): 17 to 28 s each on 4 vCPUs (AMD EPYC).", "vibrations by B3LYP-D4 in C-PCM water, in PySCF, 2 runs (3 to 5 atoms): 5 to 33 s each on 4 vCPUs (AMD EPYC).", "def2-TZVPD single points in PySCF, in four functionals in SMD water, and in ωB97M-V also in C-PCM and a vacuum, 10 runs (3 to 21 atoms): 11 to 1,364 s each on 4 vCPUs (AMD EPYC).", "vibrations by B3LYP-D4 in C-PCM water, in PySCF, 3 runs (18 to 21 atoms): 258 to 761 s each on 16 vCPUs (AMD EPYC, Intel Xeon).", "a search of outer waters by a learned potential (OrbMol-v2, with a cheap continuum), 7 runs (41 to 57 atoms): 633 to 1,250 s each on 32 vCPUs (AMD EPYC, Intel Xeon).", "relaxation with outer waters by B3LYP-D4 in C-PCM water, in PySCF, 6 runs (41 to 55 atoms): 546 to 1,260 s each on 16 vCPUs (AMD EPYC, Intel Xeon).", "vibrations with outer waters by B3LYP-D4 in C-PCM water, in PySCF, 16 runs (41 to 57 atoms): 1,433 to 2,527 s each on 32 vCPUs (AMD EPYC, Intel Xeon).", "def2-TZVPD single points in PySCF, in three functionals in SMD water, 6 runs (41 to 55 atoms): 486 to 1,486 s each on 16 vCPUs (AMD EPYC, Intel Xeon).", "a search by a learned potential (OrbMol-v2, with a cheap continuum), with single points by B3LYP-D4 in C-PCM water in PySCF (21 atoms): 414 s on 16 vCPUs (AMD EPYC).", "relaxation of the likeliest forms by B3LYP-D4 in C-PCM water, in PySCF (21 atoms): 1,205 s on 16 vCPUs (AMD EPYC).", "a search by a learned potential (OrbMol-v2, with a cheap continuum), with single points and forces by B3LYP-D4 in C-PCM water in PySCF, 2 runs (21 atoms): 475 to 510 s each on 16 vCPUs (AMD EPYC).", "relaxation with outer waters by B3LYP-D4 in C-PCM water, in PySCF (57 atoms): 2,528 s on 32 vCPUs (AMD EPYC).", "def2-TZVPD single points in PySCF, in three functionals in SMD water (57 atoms): 1,338 s on 32 vCPUs (AMD EPYC)."]}